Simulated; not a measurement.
{"step": "Ta(N(CH3)2)N* + H* → TaN* + HN(CH3)2*", "face": "ε-TaN(10-11)", "about": "Part of a network of reactions for the thermal atomic layer deposition of TaN on itself. The slab was cut from the crystal at rev-vdW-DF2's lattice (a = 5.210, c = 2.913 Å), and is 9.2 Å thick, with its lowest 58% of atoms held and N outermost. In rev-vdW-DF2 it had the lowest surface energy of 12 endings with the film's own formula, of 4 low-index faces that aren't polar, each in its smallest cell. In rev-vdW-DF2's tests of this slab with Cl, CO and an adatom, a finer k-mesh than the energies' moved an energy of adsorption by up to 0.02 eV (0.7%), a wider cell (where the site was the same) by 0.006 eV (0.3%), and more held layers by 0.03 eV (1.1%), where the percentages are of those energies' mean size. Vibrations are taken on a rigid slab, so by the reduced mass the stretch of a bond to one of its N, other than H's, can be a quarter or more too low. The film is taken to be this form of the crystal, though it may grow in another, or be amorphous.", "method": "Plane-wave PAW DFT in our DFT code. rev-vdW-DF2 made the structures and vibrations, from starts that learned potentials proposed, and r²SCAN+rVV10, optB88-vdW and RPBE are single points on those structures. optB88-vdW is close kin to rev-vdW-DF2, so their agreement shows little, and RPBE has no dispersion, so it binds large fragments too weakly. A star marks what is adsorbed. Each fragment is alone in its cell on a clean face, where a film that grows is crowded and rough. Energies are electronic, with no zero-point energy unless they say so. The slab is Ta48N48, with its lowest 56 atoms held, in a cell of 1.12 nm² by 27.5 Å, with a dipole correction. Its k-mesh is 2×2 shifted for structures and 3×3 shifted for energies, which are extrapolated from a Gaussian smearing of 0.2 eV. Each energy had a search for lower electronic states. rev-vdW-DF2's also tested for a magnet, and the other methods have spin only where it found one. Wavenumbers are with the slab held still, so by the reduced mass the stretch of a bond to one of its atoms is too low, by up to about half where that atom is much the lighter. Reactants and products are each at their lowest found, and apart, from runs that aren't among those timed here. Atoms count as bonded within 1.22 times the sum of their covalent radii plus 0.1 Å, and hollows of different stacking aren't told apart.", "search": "The learned potential PET-MAD began 36 scans and 80 guesses with the bonds half made, and refined the lowest. Another learned potential climbed from 32 copies of the lowest tops. DFT tried 2 of the lowest paths, and a lower one may exist. Moves between sites and conformers are taken to be faster than the step. One calculator jumped between all these structures, which is the likely cause of any warning on its trajectory's energy.", "known_errors": ["Against 15 barriers of small molecules on Ru, Rh, Ir and NiAl, derived from measurements (three are those of functionals that match molecular beams, one of them RPBE), the mean absolute error was 0.41 eV (46% of the mean size) in rev-vdW-DF2, 0.50 (55%) in r²SCAN+rVV10, 0.35 (39%) in optB88-vdW and 0.16 (18%) in RPBE. On average rev-vdW-DF2 put the 7 from the gas 0.56 eV (77%) too low, the 5 splittings on the surface 0.29 eV (31%) too low and the 3 recombinations 0.28 eV (22%) too high. In rev-vdW-DF2, 29 differences between them of over 0.2 eV (0.87 on average) were 58% off, and 86% had the right sign. So rev-vdW-DF2 missed our pass mark (0.2 eV and 25%, with differences under 50% off and 85% right in sign). RPBE met it. Trends between faces are barely tested. No measured case had a halogen, a precursor or a large ligand, or was on Mo or a silicide.", "In all 26 whole reactions that were checked against tabulated enthalpies (of metal halides, carbonyls and RuO₄), all four methods put the way from the gaseous precursor to the film too far uphill, by a mean 1.6 to 1.9 eV a molecule (47% to 57% of the mean size). Their spread doesn't show this error, and how it's shared among the steps is unknown.", "A random 162 steps were searched again on PET-MAD alone, about three times as hard and from another seed. In rev-vdW-DF2 its top was over 0.1 eV lower (about 14% of a typical barrier) in 24, and that much higher in 11. Only 10 of the lower ones were converged saddles that lead to the products, and those were at most 0.5 eV lower.", "As a test of the program alone, VASP made r²SCAN+rVV10 single points on the same structures for 1099 steps of smaller fragments without spin. Its barriers differed from our DFT code's by a mean 0.004 eV (0.6% of their mean size), and by at most 0.03."], "outcome": "The top is a saddle that was converged on DFT's forces, with a negative curvature along its mode. DFT relaxations from its two sides gave the structures before and after it. Those could stop at 0.05 eV/Å, so either may be a shelf and no true minimum. It's the highest point of a path of several stages, not all of which DFT followed.", "top_above_the_reactants_eV": {"rev-vdW-DF2": 2.41, "r²SCAN+rVV10": 2.67, "optB88-vdW": 2.5, "RPBE": 2.76, "range": "0.35 eV, 14% of their mean size (0.26 eV without RPBE)"}, "reaction_energy_eV": {"rev-vdW-DF2": 1.04, "r²SCAN+rVV10": 1.14, "optB88-vdW": 0.97, "RPBE": 1.1, "range": "0.17 eV, 16% of their mean size (0.17 eV without RPBE)", "signs": "agree"}, "rates": {"about": "By transition-state theory, at kT/h over the highest in free energy of the top and the two sides, with no tunnelling, diffusion or count of equivalent paths. Where two fragments meet, a constant is per site, and is to be multiplied by both coverages. The adsorbate's atoms vibrate harmonically on a rigid slab, with imaginary modes and those under 50 cm⁻¹ raised to that, which understates the entropy of what is loosely bound.", "°C": [200, 300, 400], "forward": {"rev-vdW-DF2_zero_point_change_to_the_top_eV": -0.03, "rev-vdW-DF2_prefactor_over_the_top_at_300_°C_per_s": "2.3e+12", "log10_rate_constant_per_s": {"rev-vdW-DF2": [-13.1, -8.6, -5.4], "r²SCAN+rVV10": [-15.8, -10.9, -7.4], "optB88-vdW": [-14.0, -9.4, -6.1], "RPBE": [-16.8, -11.6, -8.0], "range": [3.7, 3.0, 2.6], "range_without_RPBE": [2.7, 2.3, 2.0]}}, "backward": {"rev-vdW-DF2_zero_point_change_to_the_top_eV": -0.19, "rev-vdW-DF2_prefactor_over_the_top_at_300_°C_per_s": "2.5e+12", "log10_rate_constant_per_s": {"rev-vdW-DF2": [-0.2, 2.0, 3.6], "r²SCAN+rVV10": [-2.0, 0.6, 2.4], "optB88-vdW": [-1.9, 0.7, 2.5], "RPBE": [-3.3, -0.5, 1.5], "range": [3.1, 2.5, 2.1], "range_without_RPBE": [1.8, 1.4, 1.2]}}}, "in_rev-vdW-DF2": {"apart": {"Ta(N(CH3)2)N*": "Ta to 2 N and 4 Ta; N to 2 Ta", "H*": "H to 2 Ta", "TaN*": "Ta to 1 N and 4 Ta; N to 2 Ta", "HN(CH3)2*": "N to 1 Ta"}, "along_the_path": {"before": {"eV_against_the_top_on_the_structures_mesh": -2.07, "parting_Ta1–N6_Å": 2.18, "forming_N6–H12_Å": 2.77, "bonded": "Ta to 2 N and 4 Ta; N to 1 Ta; N to 2 Ta; H to 2 Ta"}, "top": {"eV_against_the_top_on_the_structures_mesh": 0.0, "parting_Ta1–N6_Å": 2.31, "forming_N6–H12_Å": 1.27, "bonded": "Ta to 2 N and 4 Ta; N to 1 Ta; N to 2 Ta; H to 1 Ta"}, "after": {"eV_against_the_top_on_the_structures_mesh": -0.76, "parting_Ta1–N6_Å": 2.27, "forming_N6–H12_Å": 1.04, "bonded": "Ta to 2 N and 4 Ta; N to 2 Ta"}}, "at_the_top": {"bonds_to_the_slab_Å": {"Ta1–N(s)": [2.02, 2.05], "Ta1–Ta(s)": [2.71, 2.93, 3.21, 3.23], "N6–Ta(s)": [2.51], "N11–Ta(s)": [2.08, 2.17], "H12–Ta(s)": [1.96]}, "own_bonds_Å": {"Ta1–N6": 2.31, "C2–N6": 1.49, "N6–C7": 1.5, "Ta1–N11": 2.01, "N6–H12": 1.27}, "bader_charge_e": -0.13, "bader_charges_e": {"Ta1": 1.68, "C2": 0.28, "N6": -1.07, "C7": 0.27, "N11": -1.47}, "work_function_eV": {"clean": 4.28, "with_it": 3.21}, "d_band_centre_of_the_bonded_atoms_when_clean_eV": 0.92, "largest_move_of_a_slab_atom_Å": 0.19, "wavenumbers_cm-1": "894i 66 98 123 142 146 194 195 212 232 252 306 407 458 490 648 859 958 985 1079 1109 1142 1185 1373 1406 1420 1425 1435 1441 1680 2895 2925 2976 2990 3012 3033", "structure_Å": "Ta1 0.00 0.00 0.94; C2 2.71 0.41 2.80; H3 2.16 0.48 3.75; H4 3.74 0.07 3.00; H5 2.75 1.39 2.31; N6 2.02 -0.57 1.91; C7 1.86 -1.86 2.64; H8 1.42 -2.61 1.96; H9 1.20 -1.71 3.50; H10 2.84 -2.23 2.99; N11 -1.61 1.14 0.57; H12 2.90 -1.07 1.14; Ta(s) -1.55 0.02 -1.29; Ta(s) 0.45 -2.61 -0.90; Ta(s) 0.45 2.63 -0.85; N(s) 0.51 0.57 -0.96; Ta(s) 2.56 -0.02 -0.48; N(s) -1.01 -1.57 0.18; Ta(s) -2.65 2.61 -0.47"}}, "run_times": ["a search for a fragment's poses with the learned potential PET-MAD (107 atoms): 629 s on 16 vCPUs (AMD EPYC).", "a search for a step's saddles with the learned potential PET-MAD (108 atoms): 4,690 s on 16 vCPUs (AMD EPYC).", "rev-vdW-DF2 search for a saddle and its ends in our DFT code, with the learned potential PET-MAD choosing the steps (108 atoms): 2,939 s on 16 vCPUs (AMD EPYC).", "rev-vdW-DF2 relaxation of a slab in our DFT code (96 atoms): 72 s on 16 vCPUs (AMD EPYC).", "rev-vdW-DF2 single point on a slab in our DFT code, with a search for lower electronic states, 3 runs (96 to 108 atoms): 88 to 1,738 s each on 16 vCPUs (AMD EPYC, Intel Xeon).", "r²SCAN+rVV10 single point on a slab in our DFT code, with a search for lower electronic states, 2 runs (96 to 108 atoms): 280 to 281 s each on 16 vCPUs (AMD EPYC).", "optB88-vdW single point on a slab in our DFT code, with a search for lower electronic states, 2 runs (96 to 108 atoms): 127 to 133 s each on 16 vCPUs (AMD EPYC, Intel Xeon).", "RPBE single point on a slab in our DFT code, with a search for lower electronic states, 2 runs (96 to 108 atoms): 103 to 163 s each on 16 vCPUs (Intel Xeon).", "searches for saddles and their ends with a learned potential, and not DFT (108 atoms): 22 s on one shared H100.", "rev-vdW-DF2 force constants of an adsorbate by finite differences in our DFT code, 2 runs (108 atoms): 1,137 to 1,201 s each on 16 vCPUs (AMD EPYC)."]}